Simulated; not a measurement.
{"formula": "K2ScHCl6", "space_group": "C2/m", "property": "electric field gradients and quadrupole couplings", "method": {"name": "r²SCAN+rVV10", "program": "dft", "known_error": "In our tests on 74 crystals, 83 quadrupole couplings of various elements lay typically 10% from the measured ones, and within 25% four times in five, though small ones can be far off."}, "notes": ["The gradients are for atoms at rest. Vzz is the tensor's principal value of largest size. A coupling is the size of eQVzz/h, for the isotope's tabulated quadrupole moment Q (Stone, IAEA, INDC(NDS)-0833, 2021). A site's number counts its element's sites in the structure's order.", "Our tests had no ²H.", "The remaining notes are on the crystal's structure and ground state.", "The gap of a halide in r²SCAN+rVV10 is typically 25 to 35% too narrow, by our tests."], "caution": "Some of these results are doubtful; see the notes after them.", "structure": {"cell": {"a": 9.184, "b": 11.162, "c": 6.6, "beta": 132.9}, "sites": [["K", "4g", 0, 0.2699, 0], ["Sc", "2c", 0, 0, 0.5], ["H", "2a", 0, 0, 0], ["Cl", "4h", 0, 0.2233, 0.5], ["Cl", "4i", 0.1748, 0, 0.0111], ["Cl", "4i", 0.3187, 0, 0.6344]], "relaxed_in": "r²SCAN+rVV10", "starting_structure": "a calculated one from the Alexandria database"}, "values": {"sites": {"K": {"Vzz_1e21_V_per_m2": 0.87, "asymmetry": 0.39, "isotope": "39K", "quadrupole_coupling_size_MHz": 1.26, "highest_NQR_line_MHz": 0.648}, "Sc": {"Vzz_1e21_V_per_m2": 3.9, "asymmetry": 0.9, "isotope": "45Sc", "quadrupole_coupling_size_MHz": 20.8, "highest_NQR_line_MHz": 4.07}, "H": {"Vzz_1e21_V_per_m2": 0.52, "asymmetry": 0.15, "isotope": "2H", "quadrupole_coupling_size_MHz": 0.036, "highest_NQR_line_MHz": 0.028}, "Cl1": {"Vzz_1e21_V_per_m2": 3.05, "asymmetry": 0.87, "Vzz_axis": "along b (towards a neighbouring Sc)", "isotope": "35Cl", "quadrupole_coupling_size_MHz": 6.03, "highest_NQR_line_MHz": 3.37}, "Cl2": {"Vzz_1e21_V_per_m2": 12.5, "asymmetry": 0.27, "Vzz_axis": "towards a neighbouring H", "isotope": "35Cl", "quadrupole_coupling_size_MHz": 24.6, "highest_NQR_line_MHz": 12.5}, "Cl3": {"Vzz_1e21_V_per_m2": 3.33, "asymmetry": 0.13, "Vzz_axis": "towards a neighbouring Sc", "isotope": "35Cl", "quadrupole_coupling_size_MHz": 6.58, "highest_NQR_line_MHz": 3.3}}}, "ground_state": {"method": "r²SCAN+rVV10", "program": "dft", "energy_above_hull_meV_per_atom": 34, "magnetic_order": "none"}, "notes_on_the_results": {"notes": ["By Löwdin's projections, Cl1's p orbital along the axis of Vzz holds 1.82 electrons, and the two across it 1.91 each on average; Cl2's p orbital along the axis of Vzz holds 1.61 electrons, and the two across it 1.89 each on average; Cl3's p orbital along the axis of Vzz holds 1.81 electrons, and the two across it 1.89 each on average. These counts move charge from anions to cations, so they compare only between sites with like neighbours, and to about 0.03 electron. In our tests such counts followed large changes of a gradient, but not always those of about 10%.", "Where the asymmetry is near 1, Vzz's sign and axis say little.", "The remaining notes are on the crystal's structure and ground state.", "The crystal's relaxation began in space group P-1 with 10 atoms in the primitive cell, and ended within 0.03 Å of the higher symmetry of space group C2/m."]}, "run_times": {"this_property": ["r²SCAN+rVV10 single point with electric field gradients (10 atoms, 175 k-points): 9 s on 16 vCPUs (Intel Xeon).", "r²SCAN+rVV10 single point (10 atoms, 175 k-points): 10 s on 16 vCPUs (Intel Xeon).", "Together these used 5.1 vCPU-minutes."]}}